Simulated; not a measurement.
{"formula": "Hf3GeO8", "space_group": "P-43m", "property": "spin–orbit splittings at the band edges", "method": {"name": "r²SCAN with spin–orbit coupling", "program": "dft", "known_error": "In our tests on 11 semiconductors with no atom heavier than tellurium, r²SCAN's split-off energies were typically 5% under the measured ones (in Carrier and Wei, arXiv:cond-mat/0403409), while its gaps are usually too narrow, and its spin splittings have had only one test against measurement (Sakano et al., arXiv:1205.3005)."}, "notes": ["The bands, and so the gap, were made self-consistent with spin–orbit coupling, with no atom moved.", "Coordinates of k are in the reciprocal axes of the conventional cell.", "The remaining notes are on the crystal's structure and ground state.", "The gap in r²SCAN is typically 20 to 30% too narrow, by our tests."], "structure": {"cell": {"a": 5.036}, "sites": [["Hf", "3c", 0, 0.5, 0.5], ["Ge", "1a", 0, 0, 0], ["O", "4e", 0.2043, 0.2043, 0.2043], ["O", "4e", 0.6997, 0.6997, 0.6997]], "relaxed_in": "r²SCAN", "starting_structure": "a calculated one from the Alexandria database"}, "values": {"r²SCAN_gap_without_the_coupling_eV": 4.9, "r²SCAN_gap_with_the_coupling_eV": 4.89, "valence_top_at": "near k = (0.5, 0.04, 0.04)", "conduction_bottom_at": "near k = (0.01, 0.01, 0.01)", "valence_spin_splitting_meV": 1, "valence_spin_splitting_coefficient_α_eV_Å": "under 0.05", "conduction_spin_splitting_meV": 2}, "ground_state": {"method": "r²SCAN", "program": "dft", "energy_above_hull_meV_per_atom": 13, "magnetic_order": "none"}, "notes_on_the_results": {"notes": ["Without the coupling, neither edge is a threefold level that lies clear of the other bands, so no split-off energy is given.", "Spins at the valence edge: the band's two branches lie within 1 meV of each other. Near X they have no splitting that is linear in k, or one with a coefficient under 0.05 eV Å. The fit gives about 0.023, which is too small to be resolved here.", "Spins at the conduction edge: the band's two branches lie 2.3 meV apart. The edge lies 0.022 Å⁻¹ from Γ, where time reversal makes them meet, and 1.1 meV lower than the band there. At Γ the level is fourfold, or nearly, so no one linear coefficient describes it."]}, "run_times": {"this_property": ["r²SCAN+SOC single point with band energies (12 atoms, 5×5×5 k-mesh, with a search for the band edges over many further k-points): 18 s on 16 vCPUs (AMD EPYC)."]}}